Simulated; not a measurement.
{"material": "amorphous Al₆₀Hf₃₁Ta₉ oxide", "nominal_atomic_percent": {"Al": 21.86, "Hf": 11.29, "O": 63.57, "Ta": 3.28}, "how_its_cells_were_made": "The learned potential PET-MAD-S 1.6 cooled 6 melts of about 97 atoms (starting temperature 4000 to 4500 K) at 88 to 99 K/ps, with its pressure corrected to DFT's, to 45% of their starting temperature, and then to 300 K in a few ps. VASP, in r²SCAN+rVV10 without spin, then relaxed each glass's atoms and volume at 0 K. Springs kept the hot anions from pairing. So fast a quench leaves more disorder than a real glass has, and the composition may really crystallise or unmix.", "cell": "Number 2 of 6. One cell's values scatter about the glass's.", "atoms_in_the_cell": {"Al": 21, "Hf": 11, "O": 61, "Ta": 3}, "structure": {"method": "A learned potential's quench, last relaxed in r²SCAN+rVV10 by our DFT code.", "cubic_cell_side_angstrom": 10.395, "positions_angstrom": {"Al": [[8.33, 4.53, 4.44], [6.28, 3.92, 2.15], [7.7, 2.43, 10.07], [4.32, 4.91, 4.32], [5.57, 4.7, 9.58], [3.66, 4.63, 6.92], [6.08, 2.83, 5.66], [4.04, 2.03, 3.69], [3.9, 8.0, 4.0], [1.36, 5.83, 1.57], [1.47, 9.51, 5.27], [2.15, 1.91, 5.72], [7.16, 9.01, 1.25], [4.35, 7.65, 8.44], [7.3, 7.07, 9.47], [1.97, 7.47, 6.92], [0.24, 0.26, 7.71], [1.0, 2.81, 2.82], [0.27, 0.84, 0.15], [7.91, 6.58, 2.05], [0.33, 3.49, 10.18]], "Hf": [[3.06, 2.4, 8.91], [4.43, 6.88, 1.25], [1.67, 8.84, 9.44], [8.28, 4.4, 7.53], [7.36, 10.04, 8.19], [0.27, 8.84, 2.06], [1.13, 5.92, 4.41], [8.36, 1.3, 2.73], [10.05, 6.26, 9.55], [9.04, 1.9, 5.77], [8.83, 7.05, 5.87]], "O": [[0.6, 9.62, 3.82], [8.07, 8.79, 6.42], [0.57, 1.34, 6.17], [1.69, 9.96, 0.86], [4.81, 1.69, 5.22], [8.41, 6.56, 8.1], [0.44, 6.67, 6.16], [0.94, 2.28, 1.15], [1.17, 7.15, 8.51], [9.49, 3.86, 5.88], [2.46, 7.92, 5.11], [3.64, 8.49, 2.33], [5.48, 4.85, 0.91], [7.46, 5.05, 2.87], [5.56, 8.85, 7.83], [9.84, 2.4, 3.58], [3.72, 1.34, 0.09], [6.41, 7.42, 1.61], [5.62, 6.5, 9.26], [8.27, 6.23, 0.26], [8.79, 8.16, 1.93], [3.48, 6.39, 7.4], [1.3, 4.54, 2.92], [9.46, 2.21, 9.97], [2.82, 0.21, 5.63], [5.11, 8.97, 4.86], [3.65, 8.2, 10.11], [6.43, 0.19, 6.32], [8.95, 0.72, 7.44], [4.43, 4.0, 8.49], [9.52, 0.26, 1.5], [5.63, 9.78, 0.71], [7.25, 2.56, 1.46], [7.6, 5.46, 5.9], [0.75, 7.51, 0.46], [6.94, 1.07, 9.37], [2.31, 2.31, 3.98], [4.83, 3.57, 3.21], [7.16, 3.96, 9.27], [4.38, 1.06, 7.87], [7.66, 7.7, 4.25], [9.5, 5.87, 4.15], [0.09, 5.0, 0.69], [4.18, 0.68, 2.69], [9.92, 4.45, 8.67], [0.76, 9.17, 6.83], [2.8, 5.05, 5.22], [1.18, 7.11, 2.84], [10.24, 9.78, 9.36], [7.06, 10.02, 2.81], [7.35, 2.73, 6.88], [1.89, 3.76, 9.5], [5.13, 4.35, 5.8], [4.47, 6.41, 3.46], [1.5, 0.98, 8.82], [8.46, 0.39, 4.59], [7.58, 8.74, 9.8], [7.38, 2.91, 4.35], [2.72, 3.05, 6.88], [2.96, 5.72, 0.99], [3.1, 8.83, 7.69]], "Ta": [[3.92, 10.2, 1.11], [7.06, 9.39, 4.74], [4.51, 10.19, 6.65]]}}, "density": {"method": "The volume that VASP's r²SCAN+rVV10 gave after the learned potential's quench.", "known_error": "It was 4% from the measured density (root mean square) in 45 oxide glasses and dense films.", "g_per_cm3": 5.99}, "thermal_conductivity": {"method": "Calculated by the harmonic theory of Allen and Feldman, in r²SCAN+rVV10 without spin, by our plane-wave PAW DFT code. That relaxed the cell's atoms again at its volume, to 0.003 eV/Å, and found its force constants by perturbation theory, at 500 eV and Γ. They were interpolated to 4×4×4 wavevectors, with the long-ranged forces of the Born charges. A mode's diffusivity sums its couplings to the others by the heat flux, and we gave that sum's delta function a Gaussian's standard deviation of 1.4 meV, which is four spacings of the lower half of the modes. The modes have Bose–Einstein statistics, and the structure is frozen at every temperature. Anharmonicity, the long free paths of sound waves, any electrons' heat and a film's interfaces are left out.", "known_error": "It usually reads low, and it failed its check on films. For about 55 bulk oxide glasses at room temperature, it gave a median 0.8 of the measured value, and 0.65 to 1.1 for eight in ten. About a quarter of those were measured as diffusivities, which we multiplied by our own heat capacities. For 19 oxide and nitride films the median was 0.8 too, but that range was 0.5 to 1.6, and it predicted the changes between one laboratory's films no better than assuming none. In–Zn and In–Ga–Zn oxides read 0.45 to 0.75, and no oxide of Hf or Zr could be checked. Other temperatures are nearly unchecked, and the cold values can be much lower still, as Si₃N₄'s was at 100 K.", "at_300_k_w_per_m_k": 0.893, "along_x_y_and_z_at_300_k_w_per_m_k": [0.819, 0.9, 0.959], "by_temperature_w_per_m_k": {"100 K": 0.373, "150 K": 0.556, "200 K": 0.701, "250 K": 0.811, "300 K": 0.893, "400 K": 0.999, "500 K": 1.06, "600 K": 1.1}}, "dielectric_response": {"method": "Perturbation theory in r²SCAN+rVV10 by our DFT code, on a shifted 2×2×2 mesh, with the ions' part from the harmonic modes at Γ. One soft mode can dominate that part in a cell.", "known_error": "These weren't themselves checked against measurements. In 356 oxide cells both constants were a median 2% above those of a method in VASP, whose static constant erred by about 25% against measured oxides. That one was 1.6 to 1.8 times too high for five of nine films with much La or Zr, and only 0.4 to 0.6 of the four highest measured constants, those of Nb₂O₅, SrTa₂O₆, LaLuO₃ and a bismuth borate.", "electronic_dielectric_constant": 3.46, "static_dielectric_constant": 11.5, "mean_born_charges_e": {"Al": 2.94, "Hf": 4.6, "O": -2.09, "Ta": 5.13}}, "run_times": ["r²SCAN+rVV10 relaxation, perturbation theory with a field and Allen–Feldman sums in our DFT code (96 atoms): 495 s on 16 vCPUs (AMD EPYC)."]}